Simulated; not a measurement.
{"material": "amorphous In₇₆Ge₂₄ oxide", "family": "amorphous oxide semiconductors", "design": {"base": "In", "second": "Ge", "second_percent": 24, "third": null, "third_percent": 0, "fourth": null, "fourth_percent": 0}, "nominal_atomic_percent": {"Ge": 9.16, "In": 29.01, "O": 61.83}, "method": "The learned potential PET-MAD-S 1.6 cooled 6 melts of about 99 atoms (starting temperature 3100 to 3900 K) at 69 to 230 K/ps, with its pressure corrected to DFT's, to 45% of their starting temperature, and then to 300 K in a few ps. r²SCAN+rVV10 then relaxed each glass's atoms and volume at 0 K. Springs kept the hot anions from pairing. So fast a quench leaves more disorder than a real glass has, and the composition may really crystallise or unmix. VASP then calculated the cells in r²SCAN+rVV10 at one k-point, without spin. A cell counts as relaxed if no force is over 0.15 eV/Å. A learned potential proposes how the ions follow a strain or a field, and directions in which it slides are pinned. That can leave one cell's modulus a fifth too high. The moduli are Voigt's averages, an upper bound. Neighbours are counted within 1.32 times the cation's usual distance to its three nearest anions, and their means are over the cations. The mean bond length averages each kind of bond's median. The formation energy is from the elements' crystals and molecules, whose runs had their own cutoff and k-meshes, with no correction. The electrons' responses are plain r²SCAN's. ε∞ is from our DFT code, by perturbation theory on a 3×3×3 mesh, with the cells as VASP had relaxed them. The ions' part of κ is VASP's, with Born charges from a finite field at one k-point. The spectrum is VASP's, of independent electrons on a 3×3×3 mesh, with the empty bands raised by HSE06's shift. Tauc's line is fitted where α is 30,000 to 200,000 per cm, and no gap is given where it ends well below the cells' lowest transitions. The index is at 633 nm, from our DFT code's ε∞, with that spectrum's dispersion.", "check_against_measurements": {"summary": "Against measurements on dense films and bulk glasses of oxides and oxynitrides, this method's mean error, and its root-mean-square error in a change, were: density 1% low and 5% (45 cases); Young's modulus 18% low and 21% (29 cases); index 1% high and 3% (34 cases); dielectric constant κ 3% low and 37% (76 cases); Tauc gap 13% low and 23% (31 cases, and 1 with no value). Over amorphous materials of all sorts, they were 1% high and 2% for 50 bond lengths, and 1% high and 13% for 53 coordination numbers. No formation energy or thermal conductivity was compared. Those cases had ε∞ from VASP's finite field at one k-point, so the index and κ with our DFT code's ε∞ haven't been compared with measurements.", "properties": {"density": {"bar": "met", "least_change_taken_as_resolved": "12%"}, "Young's modulus": {"bar": "missed, with an error in a change of 21% (23% among films), against a bar of 11% and 64% for predicting no change", "least_change_taken_as_resolved": "26%"}, "refractive index": {"bar": "missed, with an error in a change of 4.1% among films, against a bar of 3.5% and 19% for predicting no change", "least_change_taken_as_resolved": "7%"}, "dielectric constant κ": {"bar": "missed, with an error in a change of 37% (45% among films), against a bar of 15% and 90% for predicting no change", "least_change_taken_as_resolved": "57%"}, "mean bond length": {"bar": "missed, with an error in a change of 2.7% among films, against a bar of 2% and 22% for predicting no change", "least_change_taken_as_resolved": "4%"}, "mean coordination number": {"bar": "missed, with an error in a change of 13% (15% among films), against a bar of 10% and 69% for predicting no change", "least_change_taken_as_resolved": "17%"}}}, "density_g_per_cm3": {"mean": 6.344, "standard_error": 0.049, "cells": 6}, "youngs_modulus_gpa": {"mean": 99.85, "standard_error": 2.081, "cells": 6}, "refractive_index": {"mean": 2.097, "standard_error": 0.009, "cells": 4}, "static_dielectric_constant": {"mean": 15.18, "standard_error": 0.543, "cells": 4}, "mean_coordination": {"mean": 5.416, "standard_error": 0.033, "cells": 6}, "mean_bond_length_angstrom": {"mean": 2.088, "standard_error": 0.002, "cells": 6}, "formation_energy_ev_per_atom": {"mean": -1.786, "standard_error": 0.005, "cells": 6}, "reuss_lower_bound_on_youngs_modulus_gpa": 87.756, "neighbours": {"Ge": {"O": {"number": 4.37, "median_distance_angstrom": 1.785}}, "In": {"O": {"number": 5.744, "median_distance_angstrom": 2.16}}, "O": {"Ge": {"number": 0.645, "median_distance_angstrom": 1.785}, "In": {"number": 2.699, "median_distance_angstrom": 2.16}}}, "notes_on_the_results": {"remarks": ["1 of the 6 melts showed Bragg peaks at first, and ended amorphous only when cooled again, faster.", "HSE06's highest filled and lowest empty levels at Γ, which may be a defect's, lie 2.50, 2.58, 2.31, 2.42 eV apart in the cells. It puts the six levels on each side of the gap 1.12 eV further apart, on average, than r²SCAN does.", "No Tauc gap is given, since the fitted line ends below the cells' lowest transitions.", "The cells' own indices are 2.090, 2.088, 2.123, 2.088, and those cells' mean density is 6.401 g/cm³."]}, "run_times": ["r²SCAN response to a field in our DFT code, 4 runs (97 to 102 atoms): 26 to 28 s each on one H100."]}